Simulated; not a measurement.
{"formula": "Mg2AgZn6", "space_group": "C2/m", "property": "Bader charges", "method": {"name": "r²SCAN, with Bader's analysis of the density", "program": "our DFT code", "known_error": "In our tests on over 100 crystals, our DFT code's and VASP's mean charges of an element differed by 0.01 e in the median, and by about 0.3 e at most, in perchlorates, where our DFT code's match a calculation with all the electrons."}, "notes": ["Sites are numbered by element in the order of the structure's list, and are given only where an element's atoms differ by 0.05 e or more.", "A Bader charge is not an oxidation state: in a salt it's usually smaller, and in an alloy it also counts how the atoms share the space.", "Our own script averages the atoms' charges, and gives any maximum of the density on a bond between two like atoms of a non-metal or metalloid to those atoms.", "Electrons between the atoms, as in an electride, count as an atom's unless the density has a maximum there."], "values": {"mean_charges_e": {"Mg": 1.53, "Ag": -1.44, "Zn": -0.27}, "charges_of_unlike_sites_e": {"Zn1": -0.08, "Zn2": -0.37}, "mean_basin_volumes_Å3": {"Mg": 6.8, "Ag": 28.3, "Zn": 17.3}}, "structure": {"cell": {"a": 8.36, "b": 5.145, "c": 6.912, "beta": 100.87}, "sites": [["Mg", "4i", 0.3257, 0, 0.9148], ["Ag", "2a", 0, 0, 0], ["Zn", "4i", 0.2344, 0, 0.4623], ["Zn", "8j", 0.0478, 0.2551, 0.6917]], "relaxed_in": "r²SCAN", "starting_structure": "a calculated one from the Alexandria database"}, "ground_state": {"method": "r²SCAN", "program": "our DFT code", "energy_above_hull_meV_per_atom": 63, "magnetic_order": "none"}, "run_times": {"this_property": ["Our DFT code, r²SCAN single point with Bader charges (9 atoms, 588 k-points): 13 s on 16 vCPUs (AMD EPYC)."]}}